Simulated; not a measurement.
{"formula": "NaHoNiWO6", "space_group": "P2_1", "property": "magnetic ground state among collinear orders", "method": {"name": "r²SCAN+U (U = 2.4 eV on Ni and 3 eV on W)", "program": "our DFT code", "known_error": "On oxides and halides with a U in our tests, it told rightly whether a magnet has a net moment or is an antiferromagnet in 158 of 184, missed measured ordered moments by 0.3 μB on average, and gave an order to 10 of 11 that really have none. Its competing phases and elements may have used one too. Put on one zero, their energies agreed within 0.13 meV per atom in nine of ten, but about one magnetic run in fifty ended in another state."}, "notes": ["The moments are spins alone, and a site's is that within a sphere whose radius is about 0.4 of its atom's shortest bond.", "A label such as O3 counts that element's sites, in the structure's order.", "The values with spin–orbit coupling rest on a further run, with no atom moved and the spins started along c. All the others leave it out. That run, and the one without it on the same k-points, are VASP's in r²SCAN+U, since our DFT code can't add it with our PAW files that hold 4f electrons in the core. VASP's hold them there too.", "Ho is calculated as trivalent, with its 4f electrons held in the core, so their moment and levels are left out. Its PAW file is pslibrary's, regenerated with an added f projector that was set by agreement with VASP.", "In our tests on oxides of divalent Mn or Ni, the gap in r²SCAN with a U was mostly too narrow, by up to 1.8 eV.", "With spin–orbit coupling a gap in r²SCAN+U is usually too narrow, so it needn't be nearer the real one than the gap without.", "The ground state's values with spin–orbit coupling are our DFT code's without it, plus the changes that VASP finds in r²SCAN+U, since our DFT code can't add it with our PAW files that hold 4f electrons in the core."], "caution": "Some of these results are doubtful; see the notes after them.", "values": {"magnetic_order_without_4f_moments": "antiferromagnetic", "kind_of_order_is_decided_in_this_method": true, "net_moment_without_4f_moments_μB_per_formula_unit": 0.0, "site_moments_without_4f_moments_μB": {"Ni": [1.7, -1.7], "O3": [0.04, -0.04]}, "with_spin_orbit": {"sizes_of_spin_moments_without_4f_moments_μB": {"Ni": 1.71}}, "without_it_on_the_same_k_points": {"sizes_of_spin_moments_without_4f_moments_μB": {"Ni": 1.72}}, "list_of_orders": [{"order": "the ground state's order (spins opposed in all of the Ni–Ni pairs at 5.30 Å, half at 5.43 Å and none at 5.49 Å)", "energy_meV_per_magnetic_atom": -4.8}, {"order": "spins opposed in none of the Ni–Ni pairs at 5.30 Å, half at 5.43 Å and none at 5.49 Å", "energy_meV_per_magnetic_atom": -2.9}, {"order": "spins opposed in none of the Ni–Ni pairs at 5.30 Å, half at 5.43 Å and all at 5.49 Å", "energy_meV_per_magnetic_atom": -2.7}, {"order": "spins opposed in all of the Ni–Ni pairs at 5.30 Å, half at 5.43 Å and all at 5.49 Å", "energy_meV_per_magnetic_atom": -1.3}, {"order": "parallel spins", "energy_meV_per_magnetic_atom": 0}]}, "structure": {"cell": {"a": 5.298, "b": 5.492, "c": 7.731, "beta": 90.11}, "sites": [["Na", "2a", 0.2458, 0, 0.0016], ["Ho", "2a", 0.2659, 0.1056, 0.5007], ["Ni", "2a", 0.2498, 0.5445, 0.7497], ["W", "2a", 0.239, 0.5394, 0.2348], ["O", "2a", 0.0565, 0.2185, 0.779], ["O", "2a", 0.0762, 0.238, 0.2167], ["O", "2a", 0.1423, 0.5039, 0.4955], ["O", "2a", 0.3293, 0.5696, 0.0095], ["O", "2a", 0.4385, 0.8193, 0.3155], ["O", "2a", 0.4649, 0.845, 0.6854]], "relaxed_in": "r²SCAN+U (U = 2.4 eV on Ni and 3 eV on W)", "starting_structure": "a calculated one from the Open Quantum Materials Database"}, "ground_state": {"method": "r²SCAN+U", "program": "our DFT code", "energy_above_hull_meV_per_atom": 8}, "notes_on_the_results": {"notes": ["By their coarse meshes of k-points, the list's energies can be several meV off.", "Spins are opposed in all of the Ni–Ni pairs at 5.30 Å and in half at 5.43 Å. The spins form alternating (101) layers, 4.4 Å apart.", "This is the lowest state found from 11 collinear starts. The list's distances and energies, per Ni, are from rougher runs with fewer k-points, on the structure relaxed from parallel spins. With the full k-points, and relaxed only where that promised a gain, this state lies 4.8 meV per Ni below parallel spins. Relaxing this order promised next to no gain, so its structure is the one to which the parallel start relaxed. The list leaves out further states, from −0.6 up.", "The ground state's band edges weren't searched for again with spin–orbit coupling, so its gap with that may be too wide."]}}